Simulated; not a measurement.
{"material": "amorphous Ge₄₈Se₃₇Te₁₅", "family": "selector and phase-change alloys", "design": {"base": "Ge", "second": "Te", "second_percent": 15, "third": "Se", "third_percent": 37, "fourth": null, "fourth_percent": 0}, "nominal_atomic_percent": {"Ge": 48.0, "Se": 37.0, "Te": 15.0}, "method": "One cell of this glass, which learned potentials quenched from the melt and DFT then relaxed. One cell's values scatter about the glass's. The melts were cooled under a load, which was chosen to bring six trial glasses near their measured densities. So fast a quench leaves more disorder than a real glass has, and the composition may really crystallise or unmix. The cells were relaxed in r²SCAN+rVV10 at one k-point, without spin, first by VASP and then more tightly by our DFT code, which moved this cell's atoms by up to 1.45 Å. The density, the neighbours, the spectrum and HSE06's levels are our DFT code's, of the cells as it left them. The moduli, the formation energy and any dielectric constant are VASP's, of the cells as VASP had left them. A cell counts as relaxed if no force is over 0.15 eV/Å. A learned potential proposes how the ions follow a strain or a field, and directions in which it slides are pinned. That can leave one cell's modulus a fifth too high. The moduli are Voigt's averages, an upper bound. Neighbours are counted within 0.4 Å of the sum of their covalent radii but not across four-membered rings, and their means are over the atoms. The mean bond length averages each kind of bond's median. The formation energy is from the elements' crystals and molecules, whose runs had their own cutoff and k-meshes, with no correction. The electrons' responses are plain r²SCAN's. The spectrum is our DFT code's, of independent electrons on a 2×2×2 mesh, with the empty bands raised by HSE06's shift. Tauc's line is fitted where α is 100,000 to 400,000 per cm. The index is at 1550 nm, from that spectrum alone. The index leaves out the defects' absorption, below the Tauc gap or under 0.25 eV in r²SCAN. A nearly gapless cell's index can be a fifth from the others'. In plain r²SCAN this cell's gap is 0.59 eV at Γ, but 0.38 eV on the spectrum's mesh, so a gap at Γ overstates its band gap.", "check_against_measurements": {"summary": "Against measurements on chalcogenide films and glasses, this method's mean error, and its root-mean-square error in a change, were: density 3% low and 4% (32 cases, and 1 with no value); Young's modulus 14% low and 20% (32 cases); index 7% high and 11% (18 cases); dielectric constant κ 4% high and 24% (8 cases, and 2 with no value); Tauc gap 22% low and 29% (27 cases). Over amorphous materials of all sorts, they were 1% high and 2% for 50 bond lengths, and 1% high and 13% for 53 coordination numbers. Between like materials the Tauc gap did no better than predicting no change. There were too few cases to judge dielectric constant κ. No formation energy or thermal conductivity was compared. The check didn't have our DFT code's relaxation, spectra and levels, so the errors with those are untested.", "properties": {"density": {"bar": "met", "least_change_taken_as_resolved": "10%"}, "Young's modulus": {"bar": "missed, with an error in a change of 20%, against a bar of 13% and 44% for predicting no change", "least_change_taken_as_resolved": "22%"}, "refractive index": {"bar": "missed, with an error in a change of 11%, against a bar of 3.5% and 22% for predicting no change", "least_change_taken_as_resolved": "13%"}, "mean bond length": {"bar": "missed, with an error in a change of 2.7% among films, against a bar of 2% and 22% for predicting no change", "least_change_taken_as_resolved": "4%"}, "mean coordination number": {"bar": "missed, with an error in a change of 13% (15% among films), against a bar of 10% and 69% for predicting no change", "least_change_taken_as_resolved": "17%"}}, "failed": {"Tauc gap, between like materials": "an error in a change of 29%, against a bar of 9% and 24% for predicting no change"}}, "atoms_in_the_cell": {"Ge": 48, "Se": 37, "Te": 15}, "density_g_per_cm3": 4.987, "youngs_modulus_gpa": null, "mean_coordination": 2.9, "mean_bond_length_angstrom": 2.543, "formation_energy_ev_per_atom": -0.073, "static_dielectric_constant": null, "refractive_index": 3.857, "tauc_gap_ev": 0.79, "bulk_modulus_gpa": null, "shear_modulus_gpa": null, "electronic_dielectric_constant": null, "hse06_gap_between_levels_at_gamma_ev": 0.861, "failures": [], "structure_from_the_learned_potential": {"cubic_cell_side_angstrom": 13.958, "positions_angstrom": {"Ge": [[1.339, 1.654, 13.498], [5.023, 7.284, 12.859], [10.248, 9.028, 7.552], [2.916, 3.29, 9.015], [13.387, 1.108, 3.149], [0.167, 7.619, 6.997], [11.782, 12.384, 10.121], [1.786, 13.519, 10.697], [8.0, 1.888, 8.925], [3.156, 5.288, 7.244], [6.252, 10.768, 13.713], [9.689, 3.836, 11.639], [7.972, 9.873, 8.386], [0.021, 12.028, 11.483], [0.512, 3.405, 3.745], [12.049, 2.685, 6.524], [2.984, 3.549, 3.16], [9.323, 9.962, 12.971], [4.315, 7.658, 3.267], [6.357, 12.271, 6.015], [2.718, 9.845, 0.754], [6.989, 1.633, 5.011], [8.858, 10.516, 3.646], [3.459, 8.176, 9.429], [12.724, 11.127, 3.851], [13.898, 7.727, 2.679], [12.716, 8.951, 10.395], [3.485, 0.236, 13.759], [2.721, 0.675, 5.467], [6.701, 13.293, 8.322], [9.713, 4.905, 7.907], [8.458, 2.312, 0.774], [9.559, 4.185, 4.461], [8.669, 7.495, 13.384], [3.525, 4.471, 0.831], [12.455, 10.874, 1.392], [8.159, 0.0, 13.316], [10.543, 1.458, 9.41], [12.884, 5.54, 3.48], [3.746, 8.428, 5.868], [12.087, 6.541, 10.105], [6.813, 9.57, 1.899], [3.37, 11.747, 7.752], [5.861, 3.081, 12.249], [10.239, 7.575, 5.512], [4.745, 2.031, 6.035], [10.069, 13.627, 6.0], [0.054, 12.295, 0.031]], "Se": [[0.264, 9.322, 4.45], [12.444, 9.859, 8.129], [3.993, 13.567, 11.51], [12.861, 8.639, 0.712], [13.29, 0.591, 0.607], [3.256, 1.172, 3.085], [4.455, 4.233, 5.105], [0.569, 2.953, 6.1], [2.228, 12.332, 1.037], [1.95, 6.555, 5.5], [4.27, 9.838, 12.726], [4.914, 7.023, 7.585], [8.32, 6.157, 5.558], [10.285, 8.444, 3.31], [8.025, 4.298, 9.651], [5.21, 11.399, 9.147], [10.845, 11.209, 5.332], [5.088, 2.282, 8.347], [1.139, 3.826, 0.41], [11.402, 10.492, 11.845], [7.463, 13.379, 4.18], [12.156, 6.005, 5.772], [1.796, 13.427, 8.288], [0.874, 9.798, 11.189], [8.764, 2.328, 6.475], [9.894, 7.154, 9.134], [7.088, 7.523, 11.563], [8.86, 12.162, 8.453], [4.456, 10.084, 2.595], [7.673, 11.299, 11.841], [3.947, 12.243, 5.45], [10.953, 0.331, 11.468], [11.962, 0.372, 7.651], [2.195, 9.636, 7.715], [6.956, 1.131, 11.425], [4.863, 2.345, 0.345], [7.728, 4.259, 13.318]], "Te": [[0.685, 1.901, 11.004], [10.854, 1.029, 3.68], [0.337, 13.049, 4.558], [7.323, 3.385, 3.029], [10.002, 11.662, 1.028], [5.942, 13.121, 0.846], [10.564, 5.529, 2.095], [2.244, 6.957, 1.662], [6.988, 9.734, 5.766], [1.366, 6.411, 9.385], [10.993, 3.099, 0.729], [6.276, 6.994, 1.451], [12.04, 3.644, 9.21], [10.95, 6.171, 12.463], [4.101, 4.623, 11.071]]}}, "structure_relaxed_by_dft": {"cubic_cell_side_angstrom": 14.046, "positions_angstrom": {"Ge": [[1.06, 1.92, 13.473], [5.153, 7.201, 13.157], [10.545, 8.951, 7.496], [3.116, 3.264, 9.03], [13.266, 1.13, 3.095], [13.914, 6.529, 8.006], [12.255, 12.582, 10.103], [1.607, 13.643, 10.833], [7.925, 1.91, 8.915], [3.159, 5.291, 7.219], [6.465, 10.726, 13.833], [9.637, 3.698, 11.789], [8.286, 10.015, 8.279], [13.997, 12.131, 11.86], [0.343, 3.462, 3.66], [12.052, 2.664, 6.354], [2.809, 3.637, 3.16], [9.758, 9.982, 12.731], [4.69, 7.826, 3.619], [6.28, 12.375, 6.024], [2.972, 9.9, 1.072], [6.866, 1.717, 5.011], [9.051, 10.666, 3.672], [3.776, 8.23, 9.614], [12.847, 11.2, 3.935], [0.056, 7.791, 2.78], [12.848, 8.922, 10.495], [3.151, 0.594, 13.641], [2.451, 0.961, 5.769], [6.636, 13.435, 8.27], [9.715, 4.914, 7.961], [8.496, 2.157, 0.891], [9.556, 4.226, 4.458], [8.778, 7.638, 13.424], [3.446, 4.52, 0.836], [12.728, 10.932, 1.473], [8.258, 13.903, 13.282], [10.517, 1.386, 9.194], [12.899, 5.602, 3.429], [3.469, 8.513, 6.106], [12.077, 6.51, 10.204], [7.142, 9.6, 1.907], [3.404, 11.805, 7.994], [5.848, 2.94, 12.373], [10.235, 7.57, 5.428], [4.668, 2.271, 6.069], [10.048, 13.568, 5.949], [0.281, 12.477, 0.264]], "Se": [[0.331, 9.432, 4.488], [13.017, 9.071, 7.969], [3.869, 13.949, 11.516], [13.248, 8.732, 0.743], [13.304, 0.657, 0.576], [3.112, 1.288, 3.353], [4.253, 4.511, 5.016], [0.564, 3.049, 6.035], [2.608, 12.72, 0.952], [1.595, 6.799, 6.043], [4.365, 9.706, 13.062], [4.9, 7.033, 7.6], [8.275, 6.214, 5.345], [10.411, 8.567, 3.286], [8.133, 4.314, 9.804], [5.318, 11.552, 9.308], [11.086, 11.221, 5.537], [5.426, 3.065, 8.174], [1.005, 4.067, 0.345], [10.952, 10.493, 10.615], [7.034, 13.585, 4.081], [12.09, 6.025, 5.641], [1.715, 13.427, 8.459], [0.787, 9.935, 11.443], [8.721, 2.289, 6.419], [9.95, 7.174, 9.131], [7.103, 7.509, 11.703], [8.848, 12.399, 8.459], [4.845, 10.222, 2.775], [7.848, 11.292, 11.939], [3.852, 12.327, 5.702], [10.974, 0.233, 11.252], [11.969, 0.347, 7.393], [2.28, 9.684, 8.084], [6.961, 1.059, 11.445], [4.766, 2.165, 0.452], [7.696, 4.108, 13.505]], "Te": [[0.453, 1.971, 10.997], [10.769, 0.604, 3.488], [0.489, 13.162, 4.186], [7.295, 3.42, 3.015], [10.439, 11.731, 0.586], [6.187, 13.075, 0.794], [10.575, 5.621, 2.075], [2.526, 7.128, 2.023], [7.2, 9.871, 5.693], [1.648, 6.619, 10.126], [10.984, 3.149, 0.81], [6.519, 7.027, 1.606], [12.061, 3.629, 8.954], [10.901, 6.068, 12.525], [4.071, 4.561, 11.234]]}}, "structure_as_vasp_had_left_it": {"cubic_cell_side_angstrom": 14.044, "positions_angstrom": {"Ge": [[1.344, 1.729, 13.589], [5.05, 7.25, 13.004], [10.301, 9.038, 7.587], [3.056, 3.287, 8.997], [13.375, 1.109, 3.123], [0.148, 7.5, 7.378], [11.845, 12.459, 10.221], [1.768, 13.611, 10.77], [7.977, 1.902, 8.959], [3.2, 5.24, 7.118], [6.219, 10.815, 13.786], [9.772, 3.819, 11.75], [8.02, 9.91, 8.376], [0.008, 12.122, 11.564], [0.459, 3.426, 3.714], [12.163, 2.633, 6.535], [2.923, 3.578, 3.134], [9.381, 9.994, 13.026], [4.504, 7.742, 3.386], [6.329, 12.349, 6.074], [2.772, 9.874, 0.911], [6.996, 1.654, 4.991], [8.971, 10.617, 3.692], [3.621, 8.137, 9.458], [12.81, 11.191, 3.886], [14.03, 7.786, 2.785], [12.75, 9.018, 10.476], [3.501, 0.283, 13.764], [2.618, 0.821, 5.648], [6.645, 13.368, 8.388], [9.815, 4.879, 7.969], [8.571, 2.24, 0.831], [9.683, 4.133, 4.552], [8.641, 7.497, 13.384], [3.476, 4.527, 0.824], [12.575, 10.953, 1.418], [8.208, 13.959, 13.276], [10.553, 1.394, 9.386], [12.976, 5.577, 3.549], [3.677, 8.51, 5.924], [12.215, 6.568, 10.111], [6.938, 9.672, 1.877], [3.346, 11.786, 7.869], [5.914, 3.109, 12.353], [10.288, 7.599, 5.53], [4.775, 2.142, 6.039], [10.107, 13.64, 6.036], [0.081, 12.411, 0.042]], "Se": [[0.263, 9.405, 4.526], [12.467, 9.955, 8.215], [4.008, 13.705, 11.526], [13.094, 8.72, 0.768], [13.374, 0.655, 0.587], [3.201, 1.208, 3.22], [4.429, 4.357, 4.971], [0.648, 3.004, 6.086], [2.323, 12.467, 0.945], [1.833, 6.684, 5.646], [4.212, 9.77, 12.907], [4.944, 7.009, 7.521], [8.397, 6.134, 5.518], [10.37, 8.512, 3.34], [8.158, 4.328, 9.76], [5.208, 11.424, 9.229], [10.956, 11.286, 5.403], [5.373, 2.871, 8.209], [1.075, 3.922, 0.354], [11.488, 10.578, 11.96], [7.252, 13.475, 4.131], [12.243, 6.098, 5.834], [1.777, 13.503, 8.375], [0.846, 9.883, 11.247], [8.787, 2.334, 6.45], [9.982, 7.163, 9.151], [7.031, 7.548, 11.589], [8.83, 12.24, 8.529], [4.606, 10.183, 2.682], [7.676, 11.356, 11.924], [3.902, 12.35, 5.596], [10.942, 0.313, 11.536], [12.022, 0.303, 7.595], [2.205, 9.652, 7.852], [6.989, 1.157, 11.453], [4.859, 2.351, 0.381], [7.814, 4.219, 13.482]], "Te": [[0.665, 1.915, 11.102], [10.864, 0.811, 3.631], [0.458, 13.116, 4.317], [7.442, 3.424, 3.038], [10.093, 11.701, 0.987], [5.895, 13.213, 0.796], [10.705, 5.591, 2.109], [2.359, 7.027, 1.857], [7.043, 9.803, 5.765], [1.502, 6.399, 9.629], [11.09, 3.155, 0.752], [6.417, 7.071, 1.48], [12.13, 3.581, 9.176], [10.987, 6.214, 12.479], [4.093, 4.642, 11.126]]}}, "notes_on_the_results": {"why_null": "Values of youngs_modulus_gpa, bulk_modulus_gpa, shear_modulus_gpa, electronic_dielectric_constant and static_dielectric_constant that aren't known to be sound are left out."}, "run_times": ["melt and quench on a learned NEP in LAMMPS, and an anneal on PET-MAD-S 1.6, 6 runs (100 atoms): 963 to 1,254 s each on 4 vCPUs (AMD EPYC).", "r²SCAN+rVV10 relaxation in our DFT code, 6 runs (100 atoms): 71 to 181 s each on 8 vCPUs (AMD EPYC, Intel Xeon).", "r²SCAN optical spectrum and HSE06 levels in our DFT code, 6 runs (100 atoms): 108 to 137 s each on 16 vCPUs (AMD EPYC)."]}